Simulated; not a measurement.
{"series": "Crystals in Fm-3m with 1 Ga, 1 Sc and 2 X in the primitive cell: Hall coefficients", "what_changes": "the element X, and at times its site or the structure's type", "about": "These values are gathered from the members' own records, and the series may have further members that aren't given here. A pair of members is compared in the methods that have both. The methods disagree on it if two put it in opposite orders, each by more than any stated margin, and it's otherwise too close to tell if one is within that margin. Signs are counted likewise. A percentage is null where the mean size is within the margin. Agreement between methods doesn't show that they're right.", "quantities": [{"quantity": "the mean weak-field Hall coefficient at 295 K, for equal mean free paths, in 1e-10 m³/C", "methods_and_checks": ["Plane-wave PAW DFT, on perfect crystals at zero pressure, some of which may really be disordered, or stable only at another pressure or temperature. The main method is r²SCAN. Every method takes the main one's 0 K lattice. The transport is semiclassical, and the scattering isn't calculated: all states are assumed to have equal paths. The mean is a third of the Hall tensor's trace, and is negative for electrons. Our Hall coefficients missed their lab check, which was fixed beforehand for equal paths. In 15 nonmagnetic compounds at room temperature, two of them silicides and none an aluminide, the main method's differed from the measured ones by a median 59%, with one sign wrong, and 5 of 14 elements' signs were wrong too. For equal times the compounds' differed by 57%, with no sign wrong. With the phonons' own scattering they differed by 39%, with no sign wrong, in the 14 that gave a value. Most of the measurements are of films or were read off figures, and three doubtful ones were left out. Other studies of three of our worst misses, which we looked for only afterwards, differ from those used by up to tenfold and lie nearer to ours, so these figures may overstate our errors up to twofold."], "members": [{"member": "ScNi2Ga (Fm-3m)", "note": "In HSE06 the program warned of a possible lower state, with a gap or unpaired spins, though true metals can get that warning too. None was searched for.", "r²SCAN": 1.11, "PBEsol": 1.08, "LAK": 1.22, "HSE06": 0.959, "r²SCAN with spin–orbit coupling": 1.11}, {"member": "ScCu2Ga (Fm-3m)", "r²SCAN": 2.57, "PBEsol": 2.56, "LAK": 2.72, "HSE06": 2.37, "r²SCAN with spin–orbit coupling": 2.55}, {"member": "ScPd2Ga (Fm-3m)", "note": "In HSE06 the program warned of a possible lower state, with a gap or unpaired spins, though true metals can get that warning too. None was searched for. Its lattice has imaginary harmonic phonons at 295 K in r²SCAN, PBEsol and RPBE, of up to 4.7i meV. Whether the real crystal keeps this structure wasn't calculated.", "r²SCAN": 1.04, "PBEsol": 1.08, "LAK": 1.01, "HSE06": 0.967, "r²SCAN with spin–orbit coupling": 1.0}], "agreement": {"margin": 0.05, "all methods": {"on_each_member's_sign": {"agree": 3, "disagree": 0}, "on_each_pair's_order": {"agree": 2, "disagree": 0, "too_close_to_tell": 1}}, "PBEsol against r²SCAN": {"on_each_member's_sign": {"agree": 3, "disagree": 0}, "on_each_pair's_order": {"agree": 2, "disagree": 0, "too_close_to_tell": 1}, "mean_difference": 0.0, "mean_absolute_difference_as_percent_of_the_mean_size": 1.7, "mean_absolute_difference_in_changes_between_members_as_percent_of_their_mean_size": 4.6}, "LAK against r²SCAN": {"on_each_member's_sign": {"agree": 3, "disagree": 0}, "on_each_pair's_order": {"agree": 3, "disagree": 0}, "mean_difference": 0.0767, "mean_absolute_difference_as_percent_of_the_mean_size": 6.1, "mean_absolute_difference_in_changes_between_members_as_percent_of_their_mean_size": 11.8}, "HSE06 against r²SCAN": {"on_each_member's_sign": {"agree": 3, "disagree": 0}, "on_each_pair's_order": {"agree": 2, "disagree": 0, "too_close_to_tell": 1}, "mean_difference": -0.141, "mean_absolute_difference_as_percent_of_the_mean_size": 9.0, "mean_absolute_difference_in_changes_between_members_as_percent_of_their_mean_size": 8.3}, "r²SCAN with spin–orbit coupling against r²SCAN": {"on_each_member's_sign": {"agree": 3, "disagree": 0}, "on_each_pair's_order": {"agree": 3, "disagree": 0}, "mean_difference": -0.02, "mean_absolute_difference_as_percent_of_the_mean_size": 1.3, "mean_absolute_difference_in_changes_between_members_as_percent_of_their_mean_size": 2.6}}}, {"quantity": "the mean weak-field Hall coefficient at 295 K, for equal relaxation times, in 1e-10 m³/C", "methods_and_checks": ["Plane-wave PAW DFT, on perfect crystals at zero pressure, some of which may really be disordered, or stable only at another pressure or temperature. The main method is r²SCAN. Every method takes the main one's 0 K lattice. The transport is semiclassical, and the scattering isn't calculated: all states are assumed to have equal times. The mean is a third of the Hall tensor's trace, and is negative for electrons. Our Hall coefficients missed their lab check, which was fixed beforehand for equal paths. In 15 nonmagnetic compounds at room temperature, two of them silicides and none an aluminide, the main method's differed from the measured ones by a median 59%, with one sign wrong, and 5 of 14 elements' signs were wrong too. For equal times the compounds' differed by 57%, with no sign wrong. With the phonons' own scattering they differed by 39%, with no sign wrong, in the 14 that gave a value. Most of the measurements are of films or were read off figures, and three doubtful ones were left out. Other studies of three of our worst misses, which we looked for only afterwards, differ from those used by up to tenfold and lie nearer to ours, so these figures may overstate our errors up to twofold."], "members": [{"member": "ScNi2Ga (Fm-3m)", "note": "In HSE06 the program warned of a possible lower state, with a gap or unpaired spins, though true metals can get that warning too. None was searched for.", "r²SCAN": 0.847, "PBEsol": 0.737, "LAK": 1.09, "HSE06": 0.57, "r²SCAN with spin–orbit coupling": 0.853}, {"member": "ScCu2Ga (Fm-3m)", "r²SCAN": 0.109, "PBEsol": 0.201, "LAK": 0.1, "HSE06": -0.087, "r²SCAN with spin–orbit coupling": 0.103}, {"member": "ScPd2Ga (Fm-3m)", "note": "In HSE06 the program warned of a possible lower state, with a gap or unpaired spins, though true metals can get that warning too. None was searched for. Its lattice has imaginary harmonic phonons at 295 K in r²SCAN, PBEsol and RPBE, of up to 4.7i meV. Whether the real crystal keeps this structure wasn't calculated.", "r²SCAN": 0.445, "PBEsol": 0.472, "LAK": 0.437, "HSE06": 0.363, "r²SCAN with spin–orbit coupling": 0.393}], "agreement": {"margin": 0.05, "all methods": {"on_each_member's_sign": {"agree": 2, "disagree": 1}, "on_each_pair's_order": {"agree": 3, "disagree": 0}}, "PBEsol against r²SCAN": {"on_each_member's_sign": {"agree": 3, "disagree": 0}, "on_each_pair's_order": {"agree": 3, "disagree": 0}, "mean_difference": 0.003, "mean_absolute_difference_as_percent_of_the_mean_size": 16.3, "mean_absolute_difference_in_changes_between_members_as_percent_of_their_mean_size": 27.4}, "LAK against r²SCAN": {"on_each_member's_sign": {"agree": 3, "disagree": 0}, "on_each_pair's_order": {"agree": 3, "disagree": 0}, "mean_difference": 0.0753, "mean_absolute_difference_as_percent_of_the_mean_size": 18.6, "mean_absolute_difference_in_changes_between_members_as_percent_of_their_mean_size": 34.1}, "HSE06 against r²SCAN": {"on_each_member's_sign": {"agree": 2, "disagree": 1}, "on_each_pair's_order": {"agree": 3, "disagree": 0}, "mean_difference": -0.185, "mean_absolute_difference_as_percent_of_the_mean_size": 39.6, "mean_absolute_difference_in_changes_between_members_as_percent_of_their_mean_size": 26.4}, "r²SCAN with spin–orbit coupling against r²SCAN": {"on_each_member's_sign": {"agree": 3, "disagree": 0}, "on_each_pair's_order": {"agree": 3, "disagree": 0}, "mean_difference": -0.0173, "mean_absolute_difference_as_percent_of_the_mean_size": 4.6, "mean_absolute_difference_in_changes_between_members_as_percent_of_their_mean_size": 7.9}}}, {"quantity": "the mean weak-field Hall coefficient at 295 K, for the phonons' own scattering, in 1e-10 m³/C", "methods_and_checks": ["Plane-wave PAW DFT, on perfect crystals at zero pressure, some of which may really be disordered, or stable only at another pressure or temperature. The main method is r²SCAN. The linearised Boltzmann equation was solved at 295 K, at each functional's own 0 K lattice and without spin–orbit coupling, with harmonic phonons and their couplings from density-functional perturbation theory. It leaves out thermal expansion, anharmonicity, defects and all other scattering. The mean is a third of the Hall tensor's trace, and is negative for electrons. Our Hall coefficients missed their lab check, which was fixed beforehand for equal paths. In 15 nonmagnetic compounds at room temperature, two of them silicides and none an aluminide, the main method's differed from the measured ones by a median 59%, with one sign wrong, and 5 of 14 elements' signs were wrong too. For equal times the compounds' differed by 57%, with no sign wrong. With the phonons' own scattering they differed by 39%, with no sign wrong, in the 14 that gave a value. Most of the measurements are of films or were read off figures, and three doubtful ones were left out. Other studies of three of our worst misses, which we looked for only afterwards, differ from those used by up to tenfold and lie nearer to ours, so these figures may overstate our errors up to twofold."], "members": [{"member": "ScNi2Ga (Fm-3m)", "note": "In HSE06 the program warned of a possible lower state, with a gap or unpaired spins, though true metals can get that warning too. None was searched for.", "r²SCAN": 1.42, "PBEsol": 1.17, "RPBE": 0.996}, {"member": "ScCu2Ga (Fm-3m)", "note": "In r²SCAN the program puts the Hall tensor's numerical error at over 5%.", "r²SCAN": 0.227, "PBEsol": 0.421, "RPBE": 0.313}, {"member": "ScPd2Ga (Fm-3m)", "note": "In HSE06 the program warned of a possible lower state, with a gap or unpaired spins, though true metals can get that warning too. None was searched for. Its lattice has imaginary harmonic phonons at 295 K in r²SCAN, PBEsol and RPBE, of up to 4.7i meV. Whether the real crystal keeps this structure wasn't calculated. There's no value in r²SCAN, PBEsol and RPBE."}], "agreement": {"margin": 0.05, "all methods": {"on_each_member's_sign": {"agree": 2, "disagree": 0}, "on_each_pair's_order": {"agree": 1, "disagree": 0}}, "PBEsol against r²SCAN": {"on_each_member's_sign": {"agree": 2, "disagree": 0}, "on_each_pair's_order": {"agree": 1, "disagree": 0}, "mean_difference": -0.028, "mean_absolute_difference_as_percent_of_the_mean_size": 27.0, "mean_absolute_difference_in_changes_between_members_as_percent_of_their_mean_size": 37.2}, "RPBE against r²SCAN": {"on_each_member's_sign": {"agree": 2, "disagree": 0}, "on_each_pair's_order": {"agree": 1, "disagree": 0}, "mean_difference": -0.169, "mean_absolute_difference_as_percent_of_the_mean_size": 31.0, "mean_absolute_difference_in_changes_between_members_as_percent_of_their_mean_size": 42.7}}}, {"quantity": "the transverse magnetoresistance at 295 K, in 10 T and for a path of 10 nm, in %", "methods_and_checks": ["Plane-wave PAW DFT, on perfect crystals at zero pressure, some of which may really be disordered, or stable only at another pressure or temperature. The main method is r²SCAN. Every method takes the main one's 0 K lattice. The transport is semiclassical, and the scattering isn't calculated: all states are assumed to have equal paths. It's a mean over three axes at right angles, and has no lab check."], "members": [{"member": "ScNi2Ga (Fm-3m)", "note": "In HSE06 the program warned of a possible lower state, with a gap or unpaired spins, though true metals can get that warning too. None was searched for.", "r²SCAN": 0.8, "PBEsol": 0.84, "LAK": 0.77, "HSE06": 0.79, "r²SCAN with spin–orbit coupling": 0.76}, {"member": "ScCu2Ga (Fm-3m)", "r²SCAN": 0.75, "PBEsol": 0.75, "LAK": 0.75, "HSE06": 0.88, "r²SCAN with spin–orbit coupling": 0.75}, {"member": "ScPd2Ga (Fm-3m)", "note": "In HSE06 the program warned of a possible lower state, with a gap or unpaired spins, though true metals can get that warning too. None was searched for. Its lattice has imaginary harmonic phonons at 295 K in r²SCAN, PBEsol and RPBE, of up to 4.7i meV. Whether the real crystal keeps this structure wasn't calculated.", "r²SCAN": 0.92, "PBEsol": 0.94, "LAK": 0.9, "HSE06": 0.9, "r²SCAN with spin–orbit coupling": 0.81}], "agreement": {"margin": 0.01, "all methods": {"on_each_member's_sign": {"agree": 3, "disagree": 0}, "on_each_pair's_order": {"agree": 2, "disagree": 1}}, "PBEsol against r²SCAN": {"on_each_member's_sign": {"agree": 3, "disagree": 0}, "on_each_pair's_order": {"agree": 3, "disagree": 0}, "mean_difference": 0.02, "mean_absolute_difference_as_percent_of_the_mean_size": 2.4, "mean_absolute_difference_in_changes_between_members_as_percent_of_their_mean_size": 23.5}, "LAK against r²SCAN": {"on_each_member's_sign": {"agree": 3, "disagree": 0}, "on_each_pair's_order": {"agree": 3, "disagree": 0}, "mean_difference": -0.0167, "mean_absolute_difference_as_percent_of_the_mean_size": 2.0, "mean_absolute_difference_in_changes_between_members_as_percent_of_their_mean_size": 17.6}, "HSE06 against r²SCAN": {"on_each_member's_sign": {"agree": 3, "disagree": 0}, "on_each_pair's_order": {"agree": 2, "disagree": 1}, "mean_difference": 0.0333, "mean_absolute_difference_as_percent_of_the_mean_size": 6.5, "mean_absolute_difference_in_changes_between_members_as_percent_of_their_mean_size": 88.2}, "r²SCAN with spin–orbit coupling against r²SCAN": {"on_each_member's_sign": {"agree": 3, "disagree": 0}, "on_each_pair's_order": {"agree": 2, "disagree": 0, "too_close_to_tell": 1}, "mean_difference": -0.05, "mean_absolute_difference_as_percent_of_the_mean_size": 6.1, "mean_absolute_difference_in_changes_between_members_as_percent_of_their_mean_size": 64.7}}}]}